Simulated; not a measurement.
{"formula": "La2Pd2O5", "space_group": "P4_2/m", "property": "point defect", "of": {"defect": "Pd on La's site"}, "method": {"name": "HSE06 supercell at one k-point, with the atoms held where r²SCAN left them after a search in PBEsol, and corrected for its size", "program": "VASP 6.6.1, with our DFT code for the band gap and the permittivities, and pydefect 0.10.1 for the correction", "known_error": "This sort of defect wasn't checked systematically, but donors' levels deeper than 0.1 eV were 0.3 eV from measured ones on average, and anion vacancies' 0.5 eV; it binds localised holes less deeply than our study in r²SCAN, by up to 2 eV in the widest gaps."}, "notes": ["Charges from +1 to −3 were calculated, in a supercell of 72 atoms whose images lie 11.0 Å apart. There, at one mean-value k-point, away from Γ, VASP relaxed 16 defect structures with PBEsol, and then, with r²SCAN, the best at each charge that the defect held. A relaxation stops, often at its first step in the second functional, once it is predicted to gain under 4 meV more in the first or 8 meV in the second, and that gain is counted. One that runs out of steps may have up to 50 meV left. The size correction (after Kumagai and Oba) uses a static permittivity of 17.4 to 18.0 by axis.", "Where Pd has a partly filled d or f shell, its levels are less sure, since its structures and spins come from semilocal functionals, and a hybrid too can misplace such a shell.", "Each charge's spin was chosen at a k-point that splits degenerate levels, and in PBEsol unless another came close there, so a higher one may be the true one. Only the nearest neighbours are listed, so longer bonds may be left out.", "In such a compound of Pd, HSE06's gap may be too wide as well as too narrow, and the levels' depths err with it.", "The remaining notes are on the crystal's structure and ground state.", "In our tests on compounds of Rh, Ir, Pd, Pt or Au with oxygen or a halogen, the gap in r²SCAN was typically 30 to 50% narrower than HSE06's, which may itself be too wide."], "values": {"host_band_gap_eV": 2.87, "stable_charges": [0, -1], "further_charges_may_be_stable": true, "transition_levels": [{"charges": "0/-1", "above_valence_band_eV": 0.65, "below_conduction_band_eV": 2.22}]}, "structure": {"cell": {"a": 6.711, "c": 5.625}, "sites": [["La", "4j", 0.1078, 0.2632, 0], ["Pd", "4j", 0.4052, 0.6898, 0], ["O", "2e", 0, 0, 0.25], ["O", "8k", 0.2018, 0.5944, 0.2423]], "relaxed_in": "r²SCAN", "starting_structure": "a measured one from the Crystallography Open Database"}, "ground_state": {"method": "r²SCAN", "program": "our DFT code", "energy_above_hull_meV_per_atom": 0, "magnetic_order": "none"}, "notes_on_the_results": {"notes": ["VASP then ran HSE06 on three of the defect's structures and on the perfect cell, with the atoms held. Those are the states that were stable in r²SCAN or might become so, with any other spin that lay lowest in PBEsol but that neither of the two could hold, and the hybrid hasn't tested any other charge. The valence-band top is the perfect cell's highest level, moved by r²SCAN's step from its k-point to the true top, and the gap of 2.9 eV is HSE06's by our DFT code.", "As the Fermi level rises through the gap, the defect's charge goes from 0 to −1. (0/−1) lies 0.65 eV above the valence-band top and 2.22 eV below the conduction-band bottom. No positive state was found to be stable in the gap (but no starting structure put a second hole into the first one's distortion).", "Counting from the valence-band top, the study from r²SCAN's energies, in the same gap, has (0/−1) at 0.75 eV. That study's energy at a charge of 0 isn't plain r²SCAN's, whose self-interaction tends to spread a carrier. The trapped hole's energy is taken from its orbital, as calculated in the same structure without that carrier.", "At a charge of −1, it has 4 O at 2.02 to 2.06 Å, where La had 8 O at 2.37 to 2.68 Å (of which 4 O are now 3.58 to 3.66 Å away), and lies 1.1 Å off the site. At a charge of 0, with one unpaired electron and 83% of the atoms' spin on three Pd, it has 4 O at 2.01 to 2.05 Å, where La had 8 O at 2.37 to 2.68 Å (of which 4 O are now 3.66 to 3.76 Å away), and lies 1.2 Å off the site.", "With self-interaction taken out, the study in r²SCAN traps a hole 0.75 eV from the valence-band top, at a charge of 0. Methods can differ by half an eV or more on such a carrier, even on one structure."]}, "run_times": {"this_property": ["Our DFT code, r²SCAN single point (18 atoms, 36 k-points): 9 s on 4 vCPUs (AMD EPYC).", "Our DFT code, HSE06 single point with band energies (18 atoms, 54 k-points, bands at 2 k-points): 1.9 min on 16 vCPUs (AMD EPYC).", "Our DFT code, r²SCAN single point with band energies (18 atoms, 90 k-points, bands at 4 k-points): 11 s on 4 vCPUs (AMD EPYC).", "Our DFT code, r²SCAN DFPT Γ-point phonons, permittivity and Born charges with their ground state (18 atoms, 54 k-points, further k-points of its own for the field's response): 55 s on 16 vCPUs (AMD EPYC).", "pydefect, finite-size charge corrections, 24 runs: 2 to 4 s each on 4 vCPUs, summing to 54 s.", "Its runs, timed or not, include those on the perfect crystal, and the semilocal search for the defect's structures."]}}